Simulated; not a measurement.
{"formula": "MgMn5O7F", "space_group": "R3m", "property": "dielectric response", "method": {"name": "r²SCAN+U (U = 1.7 eV on Mn) finite displacements for the vibrations and the Born charges, by forces and Berry phases, and HSE06 perturbation theory for the electronic permittivity, at 0 K, in its magnetic order", "program": "dft", "known_error": "In our tests of this method on magnetic insulators in which HSE06 gave a value, most of them with a U, the electronic permittivity was typically 5% from the measured one (12 crystals, whose mean errors reached 10%), and the static one typically 7% (15, many measured at room temperature, whose mean errors reached 21%)."}, "notes": ["Perturbation theory here doesn't take r²SCAN with spin, so the electronic permittivity is HSE06's, on the same structure.", "The indices and the reflectance, at normal incidence, hold well below the gap and above the vibrations, and the polarisability is by Clausius and Mossotti's relation. A single permittivity is a mean over directions, and the single index and the reflectance follow from the mean electronic permittivity. The principal indices are listed lowest first, and the birefringence is their spread.", "Tensors have x along a and y in the plane of a and b, and a Born tensor is that of the atom at its site's listed position, with a row for each direction of the field. An element's sites are numbered in the structure's order.", "The listed frequencies are harmonic, at Γ and transverse, with each degenerate set given once. Stability away from Γ wasn't calculated.", "The static permittivity is for a cell that keeps its shape, so it leaves out any part from a piezoelectric strain.", "The remaining notes are on the crystal's structure and ground state.", "In our tests on oxides of divalent Mn or Ni, the gap in r²SCAN with a U was mostly too narrow, by up to 1.8 eV.", "r²SCAN+U can choose the wrong magnetic order, or give one to a crystal that really has none."], "caution": "Some of these results are doubtful; see the notes after them.", "values": {"static_permittivity": 10.7, "electronic_permittivity": 4.31, "ionic_permittivity": 6.36, "refractive_index": 2.08, "principal_refractive_indices": [2.002, 2.111, 2.111], "birefringence": 0.109, "reflectance_below_the_gap": 0.122, "electronic_polarisability_Å3_per_formula_unit": 20.0, "static_permittivity_tensor": [[11.7, 0, 0], [0, 11.7, 0], [0, 0, 8.68]], "electronic_permittivity_tensor": [[4.46, 0, 0], [0, 4.46, 0], [0, 0, 4.01]], "born_charges_e": [{"site": "Mg", "mean": 2.27, "tensor": [[2.29, 0, 0], [0, 2.29, 0], [0, 0, 2.21]]}, {"site": "Mn1", "mean": 2.23, "tensor": [[2.07, 0, 0], [0, 2.07, 0], [0, 0, 2.56]]}, {"site": "Mn2", "mean": 2.37, "tensor": [[1.68, 0, 0], [0, 1.68, 0], [0, 0, 3.76]]}, {"site": "Mn3", "mean": 2.86, "tensor": [[3.42, -0.24, -0.89], [-0.24, 3.15, 0.52], [-0.21, 0.12, 2.02]]}, {"site": "O1", "mean": -2.28, "tensor": [[-2.02, 0, 0], [0, -2.02, 0], [0, 0, -2.81]]}, {"site": "O2", "mean": -2.01, "tensor": [[-1.87, -0.52, 0.12], [-0.52, -2.46, -0.07], [0.26, -0.15, -1.7]]}, {"site": "O3", "mean": -1.91, "tensor": [[-1.86, -0.31, 0.33], [-0.31, -2.21, -0.19], [0.14, -0.08, -1.67]]}, {"site": "F", "mean": -1.42, "tensor": [[-1.29, 0, 0], [0, -1.29, 0], [0, 0, -1.68]]}], "infrared_active_frequencies_cm-1": [124, 152, 170, 182, 213, 220, 231, 294, 309, 323, 367, 379, 419, 431, 461, 463, 480, 501, 538, 545, 558, 590, 604], "permittivity_that_each_adds": [0.19, 1.35, 0.0, 0.02, 0.03, 0.01, 0.26, 0.4, 0.31, 0.48, 0.45, 0.01, 0.87, 0.22, 0.03, 0.02, 0.21, 0.99, 0.14, 0.18, 0.13, 0.05, 0.02], "other_optical_frequencies_cm-1": [192, 359, 474], "highest_polar_longitudinal_frequency_cm-1": 663}, "structure": {"cell": {"a": 6.074, "c": 15.031}, "sites": [["Mg", "3a", 0, 0, 0], ["Mn", "3a", 0, 0, 0.2169], ["Mn", "3a", 0, 0, 0.5994], ["Mn", "9b", 0.1616, 0.8384, 0.4307], ["O", "3a", 0, 0, 0.3475], ["O", "9b", 0.1501, 0.8499, 0.7017], ["O", "9b", 0.1832, 0.8168, 0.1679], ["F", "3a", 0, 0, 0.8714]], "relaxed_in": "r²SCAN+U (U = 1.7 eV on Mn)", "starting_structure": "a calculated one from the Materials Project"}, "ground_state": {"method": "r²SCAN+U", "program": "dft", "energy_above_hull_meV_per_atom": 53, "magnetic_order": "antiferromagnetic"}, "notes_on_the_results": {"notes": ["Of the 6.36 that the ions add to the mean permittivity, 1.35 comes from the vibration at 152 cm⁻¹ (kinetic energy 74% F and 21% Mn), 0.99 from that at 501 cm⁻¹ (83% O and 13% Mn) and 0.87 from that at 419 cm⁻¹ (78% O and 21% Mn). The lowest vibration that adds 0.1 or more is at 124 cm⁻¹ (91% Mn), and adds 0.19. The polar vibrations' mean frequency, weighted by what each adds and taken over inverse squares, is 246 cm⁻¹.", "The lowest optical vibration's kinetic energy is 91% Mn, and the highest one's 97% O.", "Where the gap without exact exchange is narrow or closed, as it is here, HSE06's electronic permittivity can be far off.", "For comparison, the crystal was relaxed again and calculated wholly in PBEsol, with a U of 3.9 eV on Mn. Its volume there is 0.4% larger. Its gap on the k-mesh is then 1.14 eV. That gives a mean electronic permittivity of 5.38 and a static one of 11.7, with the lowest vibration at 119 cm⁻¹. That relaxation, and any run in PBEsol with phonons or Berry phases, count in this record's times, but not in its values."]}, "run_times": {"this_property": ["r²SCAN+U finite-difference Γ-point phonons with their ground state (28 atoms, 75 k-points, spin-polarised): 9.4 min on 16 vCPUs (Intel Xeon 6975P-C).", "r²SCAN+U single point with Berry-phase polarisation, 17 runs (28 atoms, 6×6×6 k-mesh, spin-polarised): 1.8 to 6.8 min each on 4 vCPUs, summing to 68 min.", "r²SCAN+U single point with Berry-phase polarisation, 6 runs (28 atoms, 6×6×6 k-mesh, spin-polarised): 98 s to 2.4 min each on 16 vCPUs, summing to 12 min.", "HSE06 single point (28 atoms, 36 k-points, spin-polarised): 5.5 min on 16 vCPUs (Intel Xeon).", "HSE06 DFPT permittivity and Born charges with their ground state (28 atoms, 36 k-points, further k-points of its own for the field's response, spin-polarised): 3.6 min on 32 vCPUs (AMD EPYC).", "PBEsol+U single point, 3 runs (28 atoms, spin-polarised): from 24 s (32 k-points) to 52 s (108 k-points) on 4 vCPUs (Intel Xeon), summing to 1.8 min.", "PBEsol+U search for the lowest filling of the orbitals (28 atoms, 16 k-points, spin-polarised, light settings): 35 s on 4 vCPUs (Intel Xeon).", "PBEsol+U relaxation (28 atoms, 32 k-points, spin-polarised, 6 steps): 15 s on 16 vCPUs (AMD EPYC).", "PBEsol+U single point with band energies, 2 runs (28 atoms, 108 k-points, spin-polarised): 33 s (bands at 33 k-points) and 35 s (bands at 40 k-points) on 16 vCPUs (Intel Xeon).", "PBEsol+U DFPT Γ-point phonons, permittivity and Born charges with their ground state (28 atoms, 75 k-points, further k-points of its own for the field's response, spin-polarised): 5.7 min on 16 vCPUs (Intel Xeon).", "Together these used 16 vCPU-hours."]}}